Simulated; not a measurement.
{"formula": "BaAg2SiSe4", "space_group": "I222", "property": "large polarons", "method": {"name": "r²SCAN+rVV10, by Fröhlich's model and Feynman's solution of it, from the band masses, the Born charges and the vibrations at Γ, with the response to a field in r²SCAN", "program": "dft", "known_error": "In our tests on six simple semiconductors and halides, the electrons' coupling lay within 20% of the value that follows from measurements in five (listed by Devreese, arXiv:cond-mat/0004497) and was half of it in CuCl (whose measured phonon we took from memory), and holes, edges of d or f bands and compounds of Pb, Bi or Po weren't tested."}, "notes": ["Spin–orbit coupling is left out. Where an edge is made of the levels of Se, other than s levels, it can change that carrier's mass severalfold, and the other values change with the mass.", "Masses are in electron masses, at the polar phonons' energy from each band edge, and α is the Fröhlich coupling. The model leaves out short-range forces, which can trap a carrier whatever its α.", "Here k is in the reciprocal vectors of the cell that is given.", "The remaining notes are on the crystal's structure and ground state.", "r²SCAN+rVV10 puts Cu's and Ag's filled d levels too high, so such a compound's gap is typically 0.6 to 1.1 eV too narrow, and can close."], "caution": "Some of these results are doubtful; see the notes after them.", "values": {"electron_frohlich_coupling": 0.906, "electron_polaron_binding_meV": 16, "electron_polaron_mass_m_e": 0.26, "hole_frohlich_coupling": 1.15, "hole_polaron_binding_meV": 20, "hole_polaron_mass_m_e": 0.44, "mean_longitudinal_polar_phonon_meV": 18}, "structure": {"cell": {"a": 7.004, "b": 7.204, "c": 8.172}, "sites": [["Ag", "4i", 0, 0, 0.3116], ["Ba", "2b", 0.5, 0, 0], ["Si", "2d", 0, 0.5, 0], ["Se", "8k", 0.1869, 0.3115, 0.8436]], "relaxed_in": "r²SCAN+rVV10", "starting_structure": "a calculated one, made by putting other elements into a structure from the Materials Project or the Crystallography Open Database and relaxing it with the learned potential PET-OMat"}, "ground_state": {"method": "r²SCAN+rVV10", "program": "dft", "energy_above_hull_meV_per_atom": 0, "magnetic_order": "none"}, "notes_on_the_results": {"notes": ["ε∞ is 6.61 and ε₀ is 11.6, and 1/ε∞ − 1/ε₀, as a mean over directions, is 0.0649. The longitudinal polar modes that screen most lie between 9 and 52 meV. One mean stands for them only roughly.", "Electrons, at Γ: the conductivity mass is 0.22, and α uses ⟨√m⟩² = 0.22. Summed over the polar modes, α is 0.91, and with a mean phonon of 18 meV the length √(ħ/2mω) is 31.1 Å. The polaron is bound by 16.1 meV, and its mass is 0.26.", "Holes, at the zone-boundary point k = (0, 0, 1): the conductivity mass is 0.36, and α uses ⟨√m⟩² = 0.36. Summed over the polar modes, α is 1.15, and with a mean phonon of 18 meV the length √(ħ/2mω) is 24.4 Å. The polaron is bound by 20.4 meV, and its mass is 0.44.", "With so narrow a calculated gap, ε∞ and a light band's mass can be far off, and the polarons' values with them."]}, "run_times": {"this_property": ["r²SCAN+rVV10 finite-difference Γ-point phonons with their ground state (8 atoms, 108 k-points): 97 s on 16 vCPUs (Intel Xeon).", "r²SCAN DFPT permittivity and Born charges with their ground state (8 atoms, 108 k-points, further k-points of its own for the field's response): 34 s on 16 vCPUs (AMD EPYC).", "r²SCAN+rVV10 single point with band energies, 2 runs (8 atoms, 108 k-points, bands at 56 k-points): 31 to 35 s each on 4 vCPUs (Intel Xeon).", "Together these used 39 vCPU-minutes."]}}